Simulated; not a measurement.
{"formula": "La2W3O12", "space_group": "C2/c", "property": "lattice thermal conductivity", "of": {"temperature_K": 600}, "method": {"name": "the phonons' Boltzmann equation with three-phonon, four-phonon and isotope scattering, and wave-like tunnelling between branches, on forces from r²SCAN", "program": "The DFT code, phono3py 4.13 and FourPhonon 1.3, with our own scripts for the force constants", "known_error": "In our test of r²SCAN near 300 K on 7 crystals with such strongly damped phonons, it was typically a factor of 1.4 from the measured value, and mostly too low."}, "notes": ["The crystal is taken as perfectly ordered, and any mixing of its elements on one kind of site, as in a solid solution, would usually lower the conductivity, and greatly if their masses differ widely.", "The conductivity is a mean over directions, for the perfect lattice as it is at 0 K, whether or not that survives to this temperature.", "The force constants were fitted to the forces in 70 randomly displaced supercells, with Born charges found by perturbation theory with r²SCAN.", "The strongest bonds set the cubic forces' share, which says little of a loosely held atom.", "The carriers' medians are weighted by the heat that each mode carries, and that of the free path needn't be the product of the other two. These medians follow whichever modes still carry the heat, so more scattering can raise them.", "Branches are counted from the lowest at each wavevector.", "The phonons' mesh has 90 wavevectors, and a listed mode's share of the heat is that of all its equivalent wavevectors together. The modes nearest Γ also stand for the longer waves that the mesh misses, so their shares, and those of the lowest frequencies, depend on the mesh. The four-phonon rates are sampled at random, so the lifetime and share of a mode that is scattered mostly that way can be far off.", "Tunnelling between branches is in the conductivity, and is left out of the shares of the heat and of the medians. Tunnelling isn't calculated again for any figure in grains, with one isotope or without four-phonon scattering.", "The grains' walls are taken to scatter every phonon.", "Wavevectors q are in the reciprocal axes of the conventional cell.", "The values leave out spin–orbit coupling.", "The remaining notes are on the crystal's structure and ground state.", "In a wide-gap oxide of Ti, V, Nb, Ta, Mo or W, the gap in r²SCAN is typically 0 to 15% below the measured edge of absorption, by our tests."], "caution": "Some of these results are doubtful; see the notes after them.", "structure": {"cell": {"a": 7.902, "b": 11.846, "c": 11.717, "beta": 109.42}, "sites": [["La", "8f", 0.1816, 0.1264, 0.096], ["W", "4e", 0, 0.8819, 0.25], ["W", "8f", 0.1543, 0.3537, 0.5464], ["O", "8f", 0.0123, 0.0404, 0.8853], ["O", "8f", 0.0685, 0.3001, 0.9617], ["O", "8f", 0.1179, 0.2126, 0.4266], ["O", "8f", 0.1373, 0.4613, 0.4413], ["O", "8f", 0.1909, 0.2043, 0.7803], ["O", "8f", 0.219, 0.4223, 0.69]], "relaxed_in": "r²SCAN", "starting_structure": "a calculated one from the Materials Project"}, "values": {"conductivity_W_per_m_K": 1.1, "conductivity_by_axis_W_per_m_K": {"a": 1.2, "b": 1.1, "c": 1.1}, "isotopically_pure_conductivity_W_per_m_K": 1.1, "conductivity_in_100_nm_grains_W_per_m_K": 1.1, "lattice_thermal_diffusivity_mm2_per_s": 0.45, "isochoric_heat_capacity_MJ_per_m3_K": 2.48, "heat_carriers": {"median_free_path_nm": 6.7, "median_speed_km_per_s": 1.9, "median_lifetime_ps": 3.2, "percent_of_heat_capacity_that_carries_half_the_heat": 0.84}, "frequency_below_which_heat_is_carried_cm-1": {"50%": 41, "90%": 652}, "percent_of_heat_by_frequency_cm-1": {"0 to 100": 74, "100 to 200": 8, "200 to 300": 3, "300 to 400": 3, "400 to 500": 2, "500 to 600": 0, "600 to 700": 3, "700 to 800": 3, "over 800": 5}, "percent_of_heat_by_branch": {"1": 20, "2": 24, "3": 11, "4": 4, "5": 7, "6": 2, "7 to 102": 32}, "modes_that_carry_the_most_heat": [{"branch": 2, "at": "q = (1/5, 1/3, 0)", "equivalent_wavevectors": 4, "frequency_cm-1": 30, "speed_km_per_s": 2.2, "lifetime_ps": 8.7, "percent_of_heat": 3.6}, {"branch": 2, "at": "q = (1/5, 0, 0)", "equivalent_wavevectors": 2, "frequency_cm-1": 21, "speed_km_per_s": 2.4, "lifetime_ps": 13, "percent_of_heat": 3.5}, {"branch": 2, "at": "q = (0, 1/3, 0)", "equivalent_wavevectors": 2, "frequency_cm-1": 24, "speed_km_per_s": 2.4, "lifetime_ps": 11, "percent_of_heat": 3.4}, {"branch": 1, "at": "q = (1/5, 0, 0)", "equivalent_wavevectors": 2, "frequency_cm-1": 19, "speed_km_per_s": 2.5, "lifetime_ps": 10, "percent_of_heat": 3.0}, {"branch": 1, "at": "q = (1/5, 1/3, 0)", "equivalent_wavevectors": 4, "frequency_cm-1": 27, "speed_km_per_s": 2.2, "lifetime_ps": 6.5, "percent_of_heat": 2.9}, {"branch": 2, "at": "q = (0, 1/3, 1/3)", "equivalent_wavevectors": 4, "frequency_cm-1": 32, "speed_km_per_s": 2.2, "lifetime_ps": 6.0, "percent_of_heat": 2.9}, {"branch": 2, "at": "q = (0, 0, 1/3)", "equivalent_wavevectors": 2, "frequency_cm-1": 19, "speed_km_per_s": 2.0, "lifetime_ps": 12, "percent_of_heat": 2.8}, {"branch": 1, "at": "q = (0, 0, 1/3)", "equivalent_wavevectors": 2, "frequency_cm-1": 18, "speed_km_per_s": 1.6, "lifetime_ps": 16, "percent_of_heat": 2.5}], "heat_capacity_weighted_anharmonic_linewidth_percent_of_frequency": 6.1, "cubic_forces_at_classical_thermal_displacements_percent_of_harmonic": 20, "four_phonon_percent_of_heat_carrying_phonons_scattering": 20, "tunnelling_percent_of_conductivity": 44}, "ground_state": {"method": "r²SCAN", "program": "dft", "energy_above_hull_meV_per_atom": 0, "magnetic_order": "none"}, "notes_on_the_results": {"notes": ["The conductivity would be 16% higher without four-phonon scattering, and unchanged in the relaxation-time approximation.", "Our own correction for the longest sound waves, which phono3py's mesh samples poorly, gives 10% of the conductivity.", "At 600 K its phonons are strongly damped. Heat then also shifts their frequencies, which is left out, and can change the value by a third or more.", "A separate calculation of its harmonic spectrum, by frozen waves, found no imaginary mode at its own wavevectors."]}, "run_times": {"this_property": ["Drawing of randomly displaced supercells: 5 s on 4 vCPUs (AMD EPYC).", "r²SCAN single point, 70 runs: from 9 s (136 atoms, 1 k-point) to 47 s (170 atoms, 4 k-points) on 16 vCPUs (AMD EPYC), summing to 23 min.", "r²SCAN single point, 4 runs (102 atoms, 1 k-point): 19 to 20 s each on 4 vCPUs (AMD EPYC), summing to 77 s.", "r²SCAN DFPT permittivity and Born charges with their ground state (34 atoms, 18 k-points, 18-point k-mesh for the density and further k-points of its own for the field's response): 27 s on 16 vCPUs (AMD EPYC).", "phono3py and FourPhonon, phonon Boltzmann transport with three-phonon scattering and randomly sampled four-phonon processes, after a fit of force constants to given forces (34 atoms, 90 three-phonon q-points): 11 min on 16 vCPUs (Intel Xeon).", "Together these used 9.1 vCPU-hours."]}}